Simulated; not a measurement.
{"formula": "Tl3Mn2VTe6", "space_group": "C2/m", "property": "plasma frequency and Fermi velocity", "method": {"name": "r²SCAN+rVV10", "program": "The DFT code and BoltzTraP2 26.3.1", "known_error": "In our tests on 28 metals, its plasma frequencies missed the measured ones by 13% in the median and were mostly too high, most of all in the magnets Fe and FeSn, at 1.7 and 2.6 times the measured."}, "notes": ["BoltzTraP2 interpolated the bands from 1379 irreducible k-points. The sums over the Fermi surface are at 300 K, without spin–orbit coupling. The plasma frequency is Drude's, unscreened. All electrons are taken to have one mean free path λ, which isn't calculated. Correlations that make electrons heavier are left out.", "These are the figures of the magnetic order that is given, and can change much with that order.", "The remaining notes are on the crystal's structure and ground state.", "r²SCAN+rVV10 can give a metal moments that are too large, or that the real one lacks, and can choose the wrong order."], "structure": {"cell": {"a": 7.164, "b": 12.425, "c": 7.965, "beta": 107.39}, "sites": [["Tl", "2a", 0, 0, 0], ["Tl", "4g", 0, 0.3355, 0], ["Mn", "4h", 0, 0.167, 0.5], ["V", "2d", 0, 0.5, 0.5], ["Te", "4i", 0.2326, 0, 0.693], ["Te", "8j", 0.2304, 0.3339, 0.697]], "relaxed_in": "r²SCAN+rVV10", "starting_structure": "a calculated one from the Alexandria database"}, "values": {"plasma_frequency_eV": 2.3, "rms_fermi_velocity_1e5_m_per_s": 3.85, "resistivity_times_mean_free_path_1e-16_ohm_m2": 40.2, "lowest_plasma_frequency_eV": 2.14, "highest_plasma_frequency_eV": 2.53, "resistivity_times_mean_free_path_along_best_axis_1e-16_ohm_m2": 34.0, "resistivity_times_mean_free_path_along_worst_axis_1e-16_ohm_m2": 46.9, "spin_polarisation_of_current_percent": 27}, "ground_state": {"method": "r²SCAN+rVV10", "program": "dft", "energy_above_hull_meV_per_atom": 12, "magnetic_order": "ferromagnetic"}, "notes_on_the_results": {"notes": ["The plasma frequency is 2.53 eV along c, 2.21 normal to the bc plane and 2.14 along b, with a root mean square of 2.30.", "The resistivity times λ is 34.0 × 10⁻¹⁶ Ω m² at 8° from c, 42.0 at 8° from the normal to the bc plane and 46.9 along b, with a harmonic mean of 40.2.", "The mean plasma frequency is 1.84 eV for the majority spin and 1.39 eV for the minority spin, which add in squares. In these sums the two spins have 0.35 and 0.03 states per eV and atom, with root-mean-square velocities of 3.22 and 7.82 × 10⁵ m/s. With one relaxation time, the current's spin polarisation is 27%, in favour of the majority spin."]}, "run_times": {"this_property": ["r²SCAN+rVV10 single point with band energies, 9 runs (12 atoms, 294 k-points, spin-polarised): from 65 s (bands at 185 k-points) to 3.0 min (bands at 504 k-points) on 16 vCPUs (Intel Xeon), summing to 16 min.", "BoltzTraP2, band interpolation and Boltzmann transport, 4 runs (12 atoms, 10 bands): from 4 s (504 irreducible k-points) to 13 s (1,379 irreducible k-points) on 4 vCPUs (AMD EPYC), summing to 29 s.", "Together these used 4.2 vCPU-hours."]}}